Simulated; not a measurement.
{"material": "amorphous Sb₄₇S₅₃", "family": "infrared chalcogenide glasses", "design": {"base": "S", "second": "Sb", "second_percent": 47, "third": null, "third_percent": 0, "fourth": null, "fourth_percent": 0}, "nominal_atomic_percent": {"S": 53.0, "Sb": 47.0}, "method": "One cell of this glass, which learned potentials quenched from the melt and DFT then relaxed. One cell's values scatter about the glass's. The melts were cooled under a load, which was chosen to bring six trial glasses near their measured densities. So fast a quench leaves more disorder than a real glass has, and the composition may really crystallise or unmix. VASP then calculated the cells in r²SCAN+rVV10 at one k-point, without spin. A cell counts as relaxed if no force is over 0.15 eV/Å. A learned potential proposes how the ions follow a strain or a field, and directions in which it slides are pinned. That can leave one cell's modulus a fifth too high. The moduli are Voigt's averages, an upper bound. Neighbours are counted within 0.4 Å of the sum of their covalent radii but not across four-membered rings, and their means are over the atoms. The mean bond length averages each kind of bond's median. The formation energy is from the elements' crystals and molecules, whose runs had their own cutoff and k-meshes, with no correction. The electrons' responses are plain r²SCAN's. The spectrum is of independent electrons on a finer mesh, with the empty bands raised by HSE06's shift. Tauc's line is fitted where α is 100,000 to 400,000 per cm. The index is at 1550 nm, from that spectrum alone. The index leaves out the defects' absorption, below the Tauc gap or under 0.25 eV in r²SCAN. A nearly gapless cell's index can be a fifth from the others'.", "check_against_measurements": {"summary": "Against measurements on chalcogenide films and glasses, this method's mean error, and its root-mean-square error in a change, were: density 3% low and 4% (32 cases, and 1 with no value); Young's modulus 14% low and 20% (32 cases); index 7% high and 11% (18 cases); dielectric constant κ 4% high and 24% (8 cases, and 2 with no value); Tauc gap 22% low and 29% (27 cases). Over amorphous materials of all sorts, they were 1% high and 2% for 50 bond lengths, and 1% high and 13% for 53 coordination numbers. Between like materials the Tauc gap did no better than predicting no change. There were too few cases to judge dielectric constant κ. No formation energy or thermal conductivity was compared.", "properties": {"density": {"bar": "met", "least_change_taken_as_resolved": "10%"}, "Young's modulus": {"bar": "missed, with an error in a change of 20%, against a bar of 13% and 44% for predicting no change", "least_change_taken_as_resolved": "22%"}, "refractive index": {"bar": "missed, with an error in a change of 11%, against a bar of 3.5% and 22% for predicting no change", "least_change_taken_as_resolved": "13%"}, "mean bond length": {"bar": "missed, with an error in a change of 2.7% among films, against a bar of 2% and 22% for predicting no change", "least_change_taken_as_resolved": "4%"}, "mean coordination number": {"bar": "missed, with an error in a change of 13% (15% among films), against a bar of 10% and 69% for predicting no change", "least_change_taken_as_resolved": "17%"}}, "failed": {"Tauc gap, between like materials": "an error in a change of 29%, against a bar of 9% and 24% for predicting no change"}}, "atoms_in_the_cell": {"S": 52, "Sb": 46}, "density_g_per_cm3": 4.319, "youngs_modulus_gpa": 18.31, "mean_coordination": 2.592, "mean_bond_length_angstrom": 2.547, "formation_energy_ev_per_atom": -0.146, "refractive_index": 3.168, "tauc_gap_ev": 0.988, "bulk_modulus_gpa": 14.24, "shear_modulus_gpa": 7.121, "electronic_dielectric_constant": 10.315, "hse06_gap_between_levels_at_gamma_ev": 0.89, "failures": ["It gave no ions' response. The learned potential, which proposes the ions' moves, kept sliding into other minima."], "structure_from_the_learned_potential": {"cubic_cell_side_angstrom": 14.063, "positions_angstrom": {"S": [[13.606, 2.583, 4.798], [9.387, 0.722, 0.195], [9.484, 4.488, 0.589], [13.271, 10.096, 7.53], [8.782, 5.931, 11.713], [13.78, 0.86, 7.78], [13.548, 10.375, 0.265], [4.587, 2.948, 3.006], [6.643, 9.867, 7.966], [1.227, 7.277, 3.265], [3.286, 0.187, 12.481], [12.009, 3.504, 8.245], [1.442, 10.626, 4.538], [2.732, 4.861, 5.559], [1.037, 11.567, 11.313], [12.9, 13.029, 5.085], [3.473, 7.137, 0.04], [8.235, 0.67, 4.507], [6.549, 11.442, 3.717], [9.85, 10.999, 5.893], [10.093, 11.07, 0.498], [6.379, 3.915, 9.842], [12.201, 5.78, 2.751], [10.278, 10.584, 9.428], [6.354, 12.449, 13.987], [11.36, 12.749, 11.918], [5.821, 7.797, 10.847], [8.662, 9.368, 12.393], [1.645, 3.725, 12.793], [10.677, 2.542, 11.564], [10.166, 13.984, 8.338], [4.498, 13.919, 5.231], [11.926, 6.968, 9.7], [1.82, 14.015, 2.718], [6.921, 1.604, 7.51], [6.404, 5.997, 2.106], [5.153, 3.936, 13.448], [4.403, 8.643, 3.631], [7.922, 0.755, 10.986], [7.85, 4.23, 4.707], [11.484, 7.607, 13.829], [0.478, 6.908, 12.046], [3.391, 2.453, 8.05], [12.93, 3.615, 0.058], [11.947, 9.512, 3.167], [1.571, 6.526, 8.726], [7.723, 6.143, 7.537], [13.134, 5.904, 6.099], [9.726, 7.31, 4.686], [2.79, 9.93, 8.347], [1.364, 3.954, 2.26], [4.861, 12.726, 8.625]], "Sb": [[4.042, 12.682, 3.078], [2.939, 7.02, 11.634], [0.059, 8.123, 9.906], [13.676, 0.47, 13.954], [10.91, 9.374, 7.412], [5.415, 5.51, 8.171], [2.294, 9.418, 2.565], [3.721, 4.087, 11.443], [7.392, 6.627, 5.125], [4.728, 10.617, 0.125], [8.542, 2.619, 12.883], [2.217, 1.663, 0.209], [1.908, 1.394, 4.73], [0.155, 5.904, 1.331], [5.574, 0.352, 1.324], [11.287, 9.806, 12.668], [5.78, 6.298, 13.782], [12.152, 11.598, 1.889], [2.592, 7.892, 6.909], [0.241, 3.615, 10.692], [0.944, 13.254, 6.348], [8.262, 7.952, 10.377], [6.831, 13.559, 6.144], [6.304, 9.348, 2.272], [11.979, 4.719, 12.053], [4.702, 9.971, 11.24], [0.099, 8.733, 5.563], [13.543, 0.884, 11.1], [1.246, 12.146, 13.696], [9.263, 2.01, 9.31], [3.33, 5.154, 3.133], [0.171, 3.836, 6.963], [4.758, 3.447, 6.209], [9.584, 9.659, 3.861], [1.964, 13.707, 10.466], [9.121, 7.088, 13.895], [8.992, 12.894, 12.662], [5.261, 1.686, 9.434], [11.358, 3.66, 1.958], [7.916, 13.233, 2.54], [11.856, 12.567, 9.511], [6.893, 3.608, 2.502], [11.234, 5.767, 7.605], [6.723, 11.535, 9.784], [11.993, 1.011, 6.06], [4.578, 10.861, 6.975]]}}, "structure_relaxed_by_dft": {"cubic_cell_side_angstrom": 14.085, "positions_angstrom": {"S": [[13.691, 2.594, 4.821], [9.395, 0.766, 0.22], [9.466, 4.569, 0.674], [13.301, 10.153, 7.414], [8.959, 5.978, 11.681], [13.739, 0.834, 7.818], [13.656, 10.33, 0.266], [4.605, 2.881, 3.138], [6.67, 9.847, 8.015], [1.339, 7.298, 3.273], [3.121, 0.137, 12.606], [12.143, 3.479, 8.268], [1.524, 10.571, 4.447], [2.909, 4.939, 5.623], [1.081, 11.657, 11.267], [12.876, 13.097, 5.064], [3.368, 7.072, 0.112], [7.869, 0.797, 4.23], [6.634, 11.588, 3.965], [9.786, 10.97, 5.837], [10.177, 11.168, 0.488], [6.469, 3.985, 10.088], [12.284, 5.866, 2.858], [10.334, 10.503, 9.361], [6.083, 12.576, 13.378], [11.307, 12.781, 11.78], [5.994, 7.727, 10.994], [8.76, 9.428, 12.416], [1.641, 3.77, 12.941], [10.704, 2.707, 11.562], [9.879, 13.836, 8.159], [4.184, 13.63, 5.391], [12.044, 6.96, 9.752], [1.842, 0.023, 2.743], [6.899, 1.618, 7.659], [6.447, 5.995, 2.37], [5.173, 3.926, 13.755], [4.582, 8.808, 3.237], [7.95, 0.792, 11.059], [7.794, 4.213, 4.89], [11.512, 7.677, 13.993], [0.602, 6.995, 12.059], [3.45, 2.647, 8.291], [12.959, 3.632, 0.226], [11.872, 9.465, 3.162], [1.702, 6.591, 8.712], [7.824, 6.147, 7.691], [13.258, 5.925, 6.155], [9.647, 7.299, 4.661], [2.663, 10.052, 8.249], [1.387, 3.959, 2.372], [4.844, 12.755, 8.676]], "Sb": [[3.769, 12.567, 2.636], [3.048, 6.913, 11.736], [0.151, 8.139, 9.873], [13.703, 0.485, 14.064], [10.975, 9.37, 7.287], [5.528, 5.496, 8.358], [2.369, 9.438, 2.368], [3.872, 3.98, 11.766], [7.356, 6.625, 5.269], [4.523, 10.7, 13.801], [8.601, 2.665, 12.858], [2.211, 1.672, 0.398], [2.315, 1.197, 5.014], [0.206, 5.917, 1.404], [5.472, 0.192, 1.063], [11.393, 9.834, 12.77], [5.838, 6.624, 0.049], [12.282, 11.532, 1.896], [2.579, 8.003, 6.85], [0.265, 3.64, 10.845], [0.867, 13.199, 6.409], [8.384, 8.024, 10.4], [6.691, 13.347, 5.759], [6.258, 9.267, 1.454], [12.009, 4.736, 12.228], [4.635, 9.796, 11.055], [0.1, 8.749, 5.439], [13.479, 0.969, 11.259], [1.422, 12.277, 13.722], [8.999, 1.892, 9.077], [3.429, 5.115, 3.149], [0.229, 3.77, 6.943], [4.835, 3.433, 6.364], [9.472, 9.645, 3.801], [1.848, 13.83, 10.461], [9.142, 7.087, 13.895], [9.007, 12.94, 12.727], [5.314, 1.774, 9.613], [11.338, 3.791, 2.08], [7.792, 13.14, 2.43], [11.683, 12.596, 9.353], [6.924, 3.584, 2.621], [11.368, 5.752, 7.654], [6.649, 11.5, 9.84], [12.046, 1.104, 6.013], [4.605, 10.911, 7.01]]}}, "run_times": ["melt and quench on a learned NEP in LAMMPS, and an anneal on PET-MAD-S 1.6, 6 runs (98 to 102 atoms): 1,038 to 1,105 s each on 4 vCPUs (AMD EPYC).", "r²SCAN+rVV10 relaxation in VASP, 6 runs (98 to 102 atoms): 253 to 997 s each on 16 vCPUs (AMD EPYC, Intel Xeon).", "r²SCAN response to a field in VASP, 3 runs (98 to 102 atoms): 2,310 to 2,393 s each on 16 vCPUs (AMD EPYC).", "r²SCAN+rVV10 force constants in VASP, 2 runs (98 to 102 atoms): 546 to 966 s each on 16 vCPUs (AMD EPYC, Intel Xeon).", "r²SCAN+rVV10 elastic constants in VASP, 6 runs (98 to 102 atoms): 655 to 2,124 s each on 16 vCPUs (AMD EPYC, Intel Xeon).", "HSE06 levels in VASP, 4 runs (98 to 102 atoms): 139 to 240 s each on 16 vCPUs (AMD EPYC, Intel Xeon).", "r²SCAN optical spectrum in VASP, 4 runs (98 to 102 atoms): 535 to 795 s each on 16 vCPUs (AMD EPYC).", "r²SCAN response to a field in VASP, with no result: 10,128 s on 16 vCPUs (AMD EPYC).", "r²SCAN+rVV10 force constants in VASP, with no result: 161 s on 16 vCPUs (Intel Xeon)."]}